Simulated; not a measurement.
{"formula": "Sr2AsH", "space_group": "P2_1/c", "property": "orbital make-up of the electronic states", "method": {"name": "r²SCAN+rVV10, with Löwdin's projections of the states", "program": "our DFT code", "known_error": "In our tests on 61 crystals, our DFT code and VASP agreed within 0.05 eV on a centre and 1 point on a share nine times in ten, but another choice of orbitals often changes a share by 10 to 60% of itself, and typically moves a centre by 0.1 eV, or by 0.3 for an early metal's d and 0.7 for a metal's p."}, "notes": ["Our DFT code projects the states on free atoms' orbitals, made orthogonal by Löwdin's method, and our own script averages over energy, so counts and shares are approximate.", "A shell's centre is the mean energy of the middle 80% of its filled states, over all its element's atoms, and its marks are the means around their 10% and 90% points. Its count includes its share of the bonds, so a formally empty shell has one too.", "Energies are from the valence-band top, and states are counted down to −12 eV, or −17 for As 4s and As 4p. A shell may have gaps between its marks, so its centre is a mean and needn't be a level. Weight in a distant band can pull a mark far out, and the centre too.", "The shares of the highest filled and the lowest empty state are means over any states that are degenerate with them. Those within 0.3 eV can differ, since a flatter band nearby can outweigh that state.", "The rest of the states lies in shells that aren't named, such as most elements' outer s, or in no orbital, as between the atoms. Most metals' empty p shells aren't projected on, so their neighbours' counts and shares take in part of that weight.", "The empty d shell of Sr is projected on for the shares, and not for the counts.", "The d shell of Sr is wide enough to take in part of the neighbours' states, so its weight in the filled states can be too high.", "The remaining notes are on the crystal's structure and ground state.", "The gap in r²SCAN+rVV10 is typically 20 to 30% too narrow, by our tests."], "structure": {"cell": {"a": 7.348, "b": 8.028, "c": 7.164, "beta": 103.19}, "sites": [["Sr", "4e", 0.0716, 0.1221, 0.263], ["Sr", "4e", 0.4145, 0.7401, 0.4844], ["As", "4e", 0.2988, 0.061, 0.69], ["H", "4e", 0.1379, 0.6545, 0.6307]], "relaxed_in": "r²SCAN+rVV10", "starting_structure": "a calculated one from the Alexandria database"}, "values": {"filled_shells": {"As 4s": {"electrons_per_atom": 1.8, "centre_eV": -8.97, "lower_mark_eV": -9.2, "upper_mark_eV": -8.8}, "As 4p": {"electrons_per_atom": 5.0, "centre_eV": -0.86, "lower_mark_eV": -1.6, "upper_mark_eV": -0.4}, "H 1s": {"electrons_per_atom": 1.6, "centre_eV": -3.04, "lower_mark_eV": -3.6, "upper_mark_eV": -1.4}}, "shares_within_0.3_eV_of_the_valence_band_top_percent": {"As 4p": 77, "Sr 4d": 18, "H 1s": 1, "the rest": 3}, "shares_within_0.3_eV_of_the_conduction_band_bottom_percent": {"Sr 4d": 84, "As 4p": 4, "As 4s": 1, "the rest": 11}, "shares_of_the_highest_filled_state_percent": {"As 4p": 84, "Sr 4d": 11, "H 1s": 1, "the rest": 3}, "shares_of_the_lowest_empty_state_percent": {"Sr 4d": 83, "As 4p": 2, "As 4s": 1, "the rest": 15}}, "ground_state": {"method": "r²SCAN+rVV10", "program": "our DFT code", "energy_above_hull_meV_per_atom": 16, "magnetic_order": "none"}, "run_times": {"this_property": ["Our DFT code, r²SCAN+rVV10 single point with density of states, 2 runs (16 atoms, 48 k-points, 448-point k-mesh for the density of states): 38 to 40 s each on 16 vCPUs (AMD EPYC).", "Of these, the runs added for the analysis of the shells (methods run: r²SCAN+rVV10) used 10 vCPU-minutes.", "Of these, the runs added for the analysis of the band edges (methods run: r²SCAN+rVV10) used 11 vCPU-minutes.", "A calculation may also rest on runs that weren't added for it."]}}